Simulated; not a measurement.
{"material": "amorphous Ta₅₇Hf₂₃Nb₂₀ oxide", "family": "optical oxide films and glasses", "design": {"base": "Ta", "second": "Nb", "second_percent": 20, "third": "Hf", "third_percent": 23, "fourth": null, "fourth_percent": 0}, "nominal_atomic_percent": {"Hf": 6.79, "Nb": 5.91, "O": 70.46, "Ta": 16.84}, "method": "One cell of this glass, which learned potentials quenched from the melt and DFT then relaxed. One cell's values scatter about the glass's. Springs kept the hot anions from pairing. So fast a quench leaves more disorder than a real glass has, and the composition may really crystallise or unmix. VASP then calculated the cells in r²SCAN+rVV10 at one k-point, without spin. A cell counts as relaxed if no force is over 0.15 eV/Å. A learned potential proposes how the ions follow a strain or a field, and directions in which it slides are pinned. That can leave one cell's modulus a fifth too high. The moduli are Voigt's averages, an upper bound. Neighbours are counted within 1.32 times the cation's usual distance to its three nearest anions, and their means are over the cations. The mean bond length averages each kind of bond's median. The formation energy is from the elements' crystals and molecules, whose runs had their own cutoff and k-meshes, with no correction. The electrons' responses are plain r²SCAN's. The spectrum is of independent electrons on a finer mesh, with the empty bands raised by HSE06's shift. Tauc's line is fitted where α is 30,000 to 200,000 per cm, and no gap is given where it ends well below the cells' lowest transitions. The index is at 633 nm, from ε∞ in a finite field, with that spectrum's dispersion.", "check_against_measurements": {"summary": "Against measurements on dense films and bulk glasses of oxides and oxynitrides, this method's mean error, and its root-mean-square error in a change, were: density 1% low and 5% (45 cases); Young's modulus 18% low and 21% (29 cases); index 1% high and 3% (34 cases); dielectric constant κ 3% low and 37% (76 cases); Tauc gap 13% low and 23% (31 cases, and 1 with no value). Over amorphous materials of all sorts, they were 1% high and 2% for 50 bond lengths, and 1% high and 13% for 53 coordination numbers. No formation energy or thermal conductivity was compared.", "properties": {"density": {"bar": "met", "least_change_taken_as_resolved": "12%"}, "Young's modulus": {"bar": "missed, with an error in a change of 21% (23% among films), against a bar of 11% and 64% for predicting no change", "least_change_taken_as_resolved": "26%"}, "refractive index": {"bar": "missed, with an error in a change of 4.1% among films, against a bar of 3.5% and 19% for predicting no change", "least_change_taken_as_resolved": "7%"}, "dielectric constant κ": {"bar": "missed, with an error in a change of 37% (45% among films), against a bar of 15% and 90% for predicting no change", "least_change_taken_as_resolved": "57%"}, "Tauc gap": {"bar": "missed, with an error in a change of 23%, against a bar of 9% and 39% for predicting no change", "least_change_taken_as_resolved": "26%"}, "mean bond length": {"bar": "missed, with an error in a change of 2.7% among films, against a bar of 2% and 22% for predicting no change", "least_change_taken_as_resolved": "4%"}, "mean coordination number": {"bar": "missed, with an error in a change of 13% (15% among films), against a bar of 10% and 69% for predicting no change", "least_change_taken_as_resolved": "17%"}}}, "atoms_in_the_cell": {"Hf": 7, "Nb": 6, "O": 69, "Ta": 16}, "density_g_per_cm3": 6.771, "youngs_modulus_gpa": 103.362, "mean_coordination": 5.517, "mean_bond_length_angstrom": 1.979, "formation_energy_ev_per_atom": -3.131, "bulk_modulus_gpa": 70.922, "shear_modulus_gpa": 41.112, "failures": [], "structure_from_the_learned_potential": {"cubic_cell_side_angstrom": 11.27, "positions_angstrom": {"Hf": [[2.351, 10.609, 2.696], [7.415, 0.328, 8.989], [7.62, 0.644, 5.51], [7.125, 4.04, 9.56], [2.965, 7.256, 2.694], [1.741, 5.68, 9.223], [7.568, 1.597, 0.811]], "Nb": [[10.18, 3.678, 10.849], [4.223, 0.732, 0.19], [6.812, 6.576, 7.17], [0.999, 0.606, 10.008], [10.669, 5.957, 2.533], [8.715, 8.666, 4.969]], "O": [[9.484, 9.654, 1.328], [8.713, 0.242, 3.911], [1.685, 3.591, 8.627], [10.526, 4.519, 1.29], [3.361, 5.86, 1.362], [7.841, 11.113, 10.995], [10.559, 2.462, 6.655], [3.583, 10.981, 6.693], [5.291, 5.876, 6.222], [6.775, 5.199, 3.751], [4.348, 2.718, 11.114], [8.47, 5.704, 10.257], [2.666, 0.608, 1.156], [3.096, 6.014, 4.271], [8.646, 7.05, 7.868], [2.974, 9.006, 1.408], [4.801, 2.822, 4.922], [4.863, 7.737, 10.95], [2.081, 7.311, 10.332], [10.324, 9.416, 4.023], [1.867, 10.183, 10.315], [6.004, 4.971, 11.209], [0.887, 7.027, 2.286], [5.04, 7.504, 3.165], [7.673, 8.441, 10.465], [3.333, 2.311, 7.291], [3.157, 4.645, 10.305], [1.167, 4.333, 6.252], [7.537, 8.868, 3.515], [5.703, 0.861, 1.255], [3.502, 0.335, 3.891], [0.151, 2.308, 10.787], [6.872, 1.991, 10.054], [7.213, 2.403, 2.685], [0.061, 6.301, 7.976], [2.072, 8.923, 3.85], [9.182, 3.41, 8.952], [5.254, 3.584, 8.769], [10.291, 7.581, 5.661], [8.192, 9.992, 6.089], [4.526, 10.36, 10.737], [0.804, 0.993, 8.259], [1.887, 1.702, 5.405], [0.783, 10.026, 6.305], [7.402, 4.481, 7.54], [11.091, 5.214, 10.113], [10.722, 10.989, 10.551], [6.298, 6.175, 9.039], [0.504, 11.232, 2.756], [8.075, 1.393, 7.386], [5.841, 10.79, 8.233], [5.73, 0.464, 5.433], [7.578, 7.104, 5.319], [9.128, 6.812, 2.964], [9.62, 4.882, 6.3], [3.966, 8.357, 5.981], [8.387, 3.355, 0.129], [11.161, 5.224, 4.139], [7.007, 6.856, 1.378], [2.948, 5.989, 7.707], [4.916, 3.755, 2.362], [8.874, 10.269, 8.847], [7.71, 2.793, 5.308], [1.452, 7.154, 5.851], [6.137, 8.263, 7.374], [9.418, 1.143, 1.482], [3.633, 8.867, 8.74], [2.986, 1.268, 9.805], [10.301, 8.112, 10.165]], "Ta": [[3.552, 3.019, 9.132], [9.224, 9.729, 10.617], [3.525, 6.567, 6.004], [1.199, 2.513, 6.922], [6.235, 3.428, 3.827], [6.547, 7.031, 10.792], [4.615, 9.587, 7.411], [8.818, 3.267, 6.942], [9.92, 10.99, 2.566], [3.154, 8.816, 10.676], [6.824, 7.07, 3.216], [3.856, 1.219, 5.525], [9.81, 6.611, 9.232], [4.396, 4.455, 0.713], [11.253, 5.77, 6.007], [0.604, 8.786, 5.126]]}}, "structure_relaxed_by_dft": {"cubic_cell_side_angstrom": 11.25, "positions_angstrom": {"Hf": [[2.349, 10.605, 2.635], [7.381, 0.332, 9.003], [7.577, 0.637, 5.508], [7.106, 4.041, 9.554], [2.963, 7.264, 2.697], [1.725, 5.658, 9.202], [7.539, 1.601, 0.834]], "Nb": [[10.169, 3.651, 10.862], [4.216, 0.725, 0.146], [6.808, 6.549, 7.151], [1.068, 0.572, 10.044], [10.64, 5.977, 2.533], [8.708, 8.676, 4.958]], "O": [[9.48, 9.652, 1.35], [8.685, 0.239, 3.92], [1.681, 3.578, 8.618], [10.506, 4.536, 1.288], [3.321, 5.867, 1.362], [7.844, 11.114, 11.001], [10.519, 2.425, 6.649], [3.537, 10.941, 6.654], [5.291, 5.861, 6.179], [6.798, 5.19, 3.768], [4.279, 2.732, 11.102], [8.433, 5.721, 10.248], [2.575, 0.572, 1.012], [3.078, 5.982, 4.239], [8.633, 7.046, 7.846], [2.976, 8.986, 1.384], [4.793, 2.801, 4.919], [4.866, 7.684, 10.927], [2.075, 7.281, 10.314], [10.323, 9.42, 4.026], [1.895, 10.127, 10.225], [5.998, 4.952, 11.177], [0.873, 7.051, 2.315], [5.033, 7.491, 3.168], [7.673, 8.455, 10.485], [3.321, 2.32, 7.24], [3.172, 4.665, 10.261], [1.141, 4.302, 6.248], [7.515, 8.88, 3.516], [5.658, 0.869, 1.255], [3.493, 0.379, 3.814], [0.184, 2.314, 10.801], [6.806, 1.991, 10.072], [7.194, 2.363, 2.716], [0.067, 6.315, 7.962], [2.09, 8.956, 3.836], [9.146, 3.39, 8.957], [5.253, 3.592, 8.74], [10.284, 7.572, 5.634], [8.176, 9.981, 6.104], [4.552, 10.317, 10.726], [0.823, 1.005, 8.297], [1.842, 1.654, 5.397], [0.783, 10.004, 6.344], [7.388, 4.488, 7.531], [11.046, 5.181, 10.069], [10.754, 10.969, 10.589], [6.286, 6.175, 9.008], [0.519, 0.005, 2.764], [8.02, 1.382, 7.391], [5.808, 10.767, 8.243], [5.686, 0.407, 5.445], [7.585, 7.098, 5.307], [9.1, 6.838, 2.989], [9.611, 4.853, 6.312], [3.962, 8.318, 5.937], [8.361, 3.35, 0.139], [11.129, 5.228, 4.13], [6.993, 6.816, 1.387], [2.936, 5.956, 7.688], [4.923, 3.781, 2.352], [8.881, 10.29, 8.848], [7.685, 2.776, 5.319], [1.458, 7.134, 5.822], [6.136, 8.249, 7.32], [9.401, 1.169, 1.5], [3.665, 8.825, 8.705], [3.078, 1.222, 9.698], [10.294, 8.108, 10.156]], "Ta": [[3.552, 3.017, 9.094], [9.239, 9.737, 10.612], [3.509, 6.529, 5.979], [1.175, 2.473, 6.925], [6.205, 3.433, 3.814], [6.584, 7.008, 10.778], [4.619, 9.564, 7.36], [8.786, 3.244, 6.941], [9.917, 10.992, 2.581], [3.195, 8.755, 10.638], [6.828, 7.065, 3.231], [3.817, 1.204, 5.5], [9.799, 6.608, 9.214], [4.37, 4.477, 0.696], [11.229, 5.763, 6.0], [0.627, 8.79, 5.125]]}}, "run_times": ["melt and quench on the learned potential PET-MAD-S 1.6 (with VASP's single points, to correct its pressure), 6 runs (98 to 102 atoms): 6,443 to 7,236 s each on 4 vCPUs (AMD EPYC).", "r²SCAN+rVV10 relaxation in VASP, 6 runs (98 to 102 atoms): 611 to 2,812 s each on 16 vCPUs (AMD EPYC, Intel Xeon).", "r²SCAN response to a field in VASP, 4 runs (98 to 102 atoms): 2,091 to 3,770 s each on 16 vCPUs (AMD EPYC, Intel Xeon).", "r²SCAN+rVV10 force constants in VASP, 4 runs (98 to 102 atoms): 605 to 1,443 s each on 16 vCPUs (AMD EPYC, Intel Xeon).", "r²SCAN+rVV10 elastic constants in VASP, 6 runs (98 to 102 atoms): 1,119 to 1,594 s each on 16 vCPUs (AMD EPYC, Intel Xeon).", "HSE06 levels in VASP, 4 runs (98 to 102 atoms): 286 to 396 s each on 16 vCPUs (AMD EPYC).", "r²SCAN optical spectrum in VASP, 4 runs (98 to 102 atoms): 774 to 1,276 s each on 16 vCPUs (AMD EPYC).", "r²SCAN response to a field in VASP (again, by damped steps, as the Born charges had missed their sum rule) (98 atoms): 4,994 s on 16 vCPUs (AMD EPYC)."]}